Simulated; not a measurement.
{"formula": "Sc3Mg4Al", "space_group": "Immm", "property": "plasma frequency and Fermi velocity", "method": {"name": "r²SCAN", "program": "The DFT code and BoltzTraP2 26.3.1", "known_error": "In our tests on 28 metals, its plasma frequencies missed the measured ones by 13% in the median and were mostly too high, most of all in the magnets Fe and FeSn, at 1.7 and 2.6 times the measured."}, "notes": ["BoltzTraP2 interpolated the bands from 1449 irreducible k-points. The sums over the Fermi surface are at 300 K, without spin–orbit coupling. The plasma frequency is Drude's, unscreened. All electrons are taken to have one mean free path λ, which isn't calculated. Correlations that make electrons heavier are left out."], "structure": {"cell": {"a": 3.511, "b": 4.993, "c": 20.055}, "sites": [["Sc", "2a", 0, 0, 0], ["Sc", "4j", 0.5, 0, 0.3854], ["Mg", "4i", 0, 0, 0.2524], ["Mg", "4j", 0.5, 0, 0.1295], ["Al", "2c", 0.5, 0.5, 0]], "relaxed_in": "r²SCAN", "starting_structure": "a calculated one from the Alexandria database"}, "values": {"plasma_frequency_eV": 3.28, "rms_fermi_velocity_1e5_m_per_s": 3.64, "resistivity_times_mean_free_path_1e-16_ohm_m2": 18.3, "lowest_plasma_frequency_eV": 2.77, "highest_plasma_frequency_eV": 3.65, "resistivity_times_mean_free_path_along_best_axis_1e-16_ohm_m2": 16.5, "resistivity_times_mean_free_path_along_worst_axis_1e-16_ohm_m2": 23.4}, "ground_state": {"method": "r²SCAN", "program": "dft", "energy_above_hull_meV_per_atom": 29, "magnetic_order": "none"}, "notes_on_the_results": {"notes": ["The plasma frequency is 3.65 eV along a, 3.36 along b and 2.77 along c, with a root mean square of 3.28. On their own k-mesh, these sums have 0.68 states per eV and atom at the Fermi level.", "The resistivity times λ is 16.5 × 10⁻¹⁶ Ω m² along a, 16.6 along b and 23.4 along c, with a harmonic mean of 18.3."]}, "run_times": {"this_property": ["r²SCAN single point with band energies (8 atoms, 336 k-points, bands at 93 k-points): 19 s on 4 vCPUs (AMD EPYC).", "r²SCAN single point with band energies, 6 runs (8 atoms, 336 k-points): from 11 s (bands at 320 k-points) to 36 s (bands at 1,449 k-points) on 16 vCPUs (AMD EPYC), summing to 1.8 min.", "BoltzTraP2, band interpolation and Boltzmann transport, 4 runs (8 atoms, 6 bands): from 4 s (93 irreducible k-points) to 10 s (1,449 irreducible k-points) on 4 vCPUs (Intel Xeon), summing to 22 s.", "Together these used 32 vCPU-minutes."]}}